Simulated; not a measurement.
{"formula": "Pd13Te3", "space_group": "Fd-3m", "property": "optical response and colour of a metal", "method": {"name": "r²SCAN", "program": "dft", "known_error": "In our tests on 21 metals, its reflectance near 633 nm missed the measured one by 4 percentage points in the median, but by 19 to 28 in copper, TiN and AuAl₂, and in an earlier test by 38 in VN."}, "notes": ["The spectrum is that of independent particles, without local fields or spin–orbit coupling. The free electrons' damping isn't calculated, but taken as 0.1 eV. The transitions between bands are smeared by 0.1 eV, and their lifetimes, which would smooth peaks and dips, are left out.", "A reflectance is a flat surface's at normal incidence, and the colour is that of its mirror reflection in daylight. They and ε are means over polarisations. The film is free-standing and has that mean ε, and the sunlight is AM1.5G. The sphere is far smaller than the wavelength, and a value for a range is a mean over photon energy.", "The lowest plasmon is taken as the first energy at which ε₁ rises through zero with an ε₂ under 2, or under 5 if that zero is sharp."], "values": {"unscreened_plasma_energy_of_free_electrons_eV": 3.68, "lowest_plasmon_eV": null, "interband_onset_eV": null, "reflectance_percent": {"450 nm": 46, "550 nm": 53, "633 nm": 59, "650 nm": 59}, "permittivity_at_633_nm": {"ε1": -5.9, "ε2": 16}, "interband_ε2": {"0.5 eV": 106, "0.75 eV": 50, "1 eV": 28, "1.25 eV": 27, "1.5 eV": 20, "2 eV": 16, "3 eV": 11, "5 eV": 6.1}, "plasmonic_quality_−ε1/ε2_at_633_nm": 0.36, "colour_CIELAB": {"L*": 78, "a*": 3, "b*": 8, "C*": 8}, "sunlight_absorbed_by_an_opaque_piece_percent": 38, "daylight_through_a_10_nm_film_percent": 32, "absorption_of_a_small_sphere_in_water_um2_per_um3": {"400 to 700 nm": 20, "700 to 1350 nm": 5.6}, "mean_interband_ε2_from_800_to_2500_nm": 41}, "structure": {"origin_choice": 2, "cell": {"a": 12.788}, "sites": [["Pd", "8a", 0.125, 0.125, 0.125], ["Pd", "16d", 0.5, 0.5, 0.5], ["Pd", "32e", 0.2605, 0.2605, 0.2605], ["Pd", "48f", 0.3623, 0.125, 0.125], ["Te", "8b", 0.375, 0.375, 0.375], ["Te", "16c", 0, 0, 0]], "relaxed_in": "r²SCAN", "starting_structure": "a measured one from the Crystallography Open Database"}, "ground_state": {"method": "r²SCAN", "program": "dft", "energy_above_hull_meV_per_atom": 9, "magnetic_order": "none"}, "notes_on_the_results": {"notes": ["The DFT code found the electrons' ground state again for the spectrum, with its own PAW datasets, at the structure that an earlier build had relaxed. The spectrum's ε₁ includes, at each photon energy, the part from the empty bands above those that are summed, and from the atoms' cores where their datasets allow that.", "The mean ε₁ first rises through zero at 5.47 eV, but with an ε₂ of 4.7 that is too damped to count as a plasmon. With such a loss a zero counts only if its width is under a fifth of its energy, and this one's width is 2.33 eV. The mean ε has no plasmon up to 24 eV.", "Up to 8 eV, the mean ε₂ of the transitions between bands has a local peak of 5.6 at 7.2 eV. It is already over 1 at 0.3 eV, the lowest energy that is looked at, so no onset is given.", "The absorption of a small sphere of it in water has no strong, clear peak between 0.5 and 5 eV, but rises to 75 μm² per μm³ by 5 eV. The sphere's plasmon needs ε₁ near −3.5 and a small ε₂."]}, "run_times": {"this_property": ["r²SCAN single point with independent-particle optics (32 atoms, 5×5×5 k-mesh, 289 empty bands, k·p interpolation between the k-points): 47 s on 16 vCPUs (Intel Xeon)."]}}